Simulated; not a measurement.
{"formula": "LiScHfO4", "space_group": "Imma", "property": "spin–orbit splittings at the band edges", "method": {"name": "r²SCAN with spin–orbit coupling", "program": "dft", "known_error": "In our tests on 11 semiconductors with no atom heavier than tellurium, r²SCAN's split-off energies were typically 5% under the measured ones (in Carrier and Wei, arXiv:cond-mat/0403409), while its gaps are usually too narrow, and its spin splittings have had only one test against measurement (Sakano et al., arXiv:1205.3005)."}, "notes": ["The bands, and so the gap, were made self-consistent with spin–orbit coupling, with no atom moved.", "The crystal has an inversion, which with time reversal keeps every level twofold, so no band's spins are split.", "The remaining notes are on the crystal's structure and ground state.", "The gap in r²SCAN is typically 20 to 30% too narrow, by our tests."], "structure": {"cell": {"a": 6.221, "b": 6.31, "c": 8.879}, "sites": [["Li", "4e", 0, 0.25, 0.6313], ["Sc", "4c", 0.25, 0.25, 0.25], ["Hf", "4a", 0, 0, 0], ["O", "8h", 0, 0.0256, 0.2329], ["O", "8i", 0.2225, 0.25, 0.0097]], "relaxed_in": "r²SCAN", "starting_structure": "a calculated one from the Alexandria database"}, "values": {"r²SCAN_gap_without_the_coupling_eV": 4.3, "r²SCAN_gap_with_the_coupling_eV": 4.26, "valence_top_at": "Γ", "conduction_bottom_at": "Γ", "valence_spin_splitting_meV": 0, "valence_spin_splitting_coefficient_α_eV_Å": 0, "conduction_spin_splitting_meV": 0, "conduction_spin_splitting_coefficient_α_eV_Å": 0}, "ground_state": {"method": "r²SCAN", "program": "dft", "energy_above_hull_meV_per_atom": 80, "magnetic_order": "none"}, "notes_on_the_results": {"notes": ["Without the coupling, the valence edge at Γ has three levels within 23 meV. With it, the second pair of levels there lies 4.4 meV lower than the first, and the third 42 meV lower. The closest fit to one threefold level has a split-off energy of 36 meV. That doesn't count as a value, since unrelated levels can fit so small an energy by chance.", "Without the coupling, the conduction edge isn't a threefold level that lies clear of the other bands, so it gets no split-off energy."]}, "run_times": {"this_property": ["r²SCAN+SOC single point with band energies (14 atoms, 4×4×4 k-mesh, with a search for the band edges over many further k-points): 14 s on 16 vCPUs (Intel Xeon)."]}}